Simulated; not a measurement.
{"formula": "Ca3MnO4", "space_group": "Pmmm", "property": "band gap and magnetic moments under pressure", "method": {"name": "r²SCAN+U (U = 1.7 eV on Mn), from cells of slightly less and more volume with the shape and atoms relaxed, at 0 K", "program": "dft", "known_error": "In our tests of r²SCAN on nine mostly stiff crystals without moments, the gap's dE/d ln V was on average 1.0 eV from the measured one and its dE/dP 7 meV per GPa, though a soft crystal's error per GPa can be many times that, and those tests say nothing of a magnet's slopes."}, "notes": ["The remaining notes are on the crystal's structure and ground state.", "In our tests on oxides of divalent Mn or Ni, the gap in r²SCAN with a U was mostly too narrow, by up to 1.8 eV.", "r²SCAN+U can choose the wrong magnetic order, or give one to a crystal that really has none."], "caution": "Some of these results are doubtful; see the notes after them.", "values": {"gap_slope_with_pressure_meV_per_GPa": null, "gap_slope_with_log_volume_eV": null, "least_direct_gap_slope_with_log_volume_eV": 3.56, "log_moment_slope_with_log_volume": 0.09, "hydrostatic_bulk_modulus_GPa": 126}, "structure": {"cell": {"a": 3.324, "b": 4.726, "c": 6.64}, "sites": [["Ca", "1a", 0, 0, 0], ["Ca", "2t", 0.5, 0.5, 0.2563], ["Mn", "1c", 0, 0, 0.5], ["O", "1e", 0, 0.5, 0], ["O", "1g", 0, 0.5, 0.5], ["O", "2s", 0.5, 0, 0.2617]], "relaxed_in": "r²SCAN+U (U = 1.7 eV on Mn)", "starting_structure": "a calculated one from the Open Quantum Materials Database"}, "ground_state": {"method": "r²SCAN+U", "program": "dft", "energy_above_hull_meV_per_atom": 21, "band_gap_eV": 3.44, "magnetic_order": "antiferromagnetic"}, "notes_on_the_results": {"notes": ["With 2% less and more volume (steps of 0.02 in ln V), and the shape and atoms relaxed, in the same magnetic order, the pressure changes by +2.62 and −2.40 GPa, which is a bulk modulus of 126 GPa. Each 1% of volume changes a by 0.32%, b by 0.35% and c by 0.33%.", "The r²SCAN+U gap changes by −72 meV when squeezed and by +38 meV when stretched. Those make no single slope, as the bottom of the conduction bands moves to another k-point when stretched. The squeezed side alone gives a dE/d ln V of 3.62 eV and the stretched side 1.88, and neither counts as a result.", "The least direct gap changes by −73 meV when squeezed and by +70 meV when stretched, so its dE/d ln V is 3.56 eV and its dE/dP is −28.3 meV per GPa.", "The integral of the spin density's size, which is 0.61 μB per atom, changes by −0.19% when squeezed and by +0.18% when stretched, so d ln m/d ln V is 0.09."]}, "run_times": {"this_property": ["r²SCAN+U relaxation in a fixed cell, 6 runs (16 atoms, 192 k-points, spin-polarised): from 11 s (4 steps) to 22 s (2 steps) on 16 vCPUs, summing to 94 s.", "r²SCAN+U single point with band energies, 3 runs (16 atoms, 192 k-points, bands at 51 k-points, spin-polarised): 12 to 46 s each on 16 vCPUs, summing to 77 s.", "Together these used 46 vCPU-minutes."]}}